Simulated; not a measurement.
{"formula": "MgSb2Te4", "space_group": "C2/m", "property": "band gap under pressure", "method": {"name": "r²SCAN+rVV10, from cells of slightly less and more volume with the shape and atoms relaxed, at 0 K", "program": "dft", "known_error": "In our tests of r²SCAN on nine mostly stiff crystals without moments, the gap's dE/d ln V was on average 1.0 eV from the measured one and its dE/dP 7 meV per GPa, though a soft crystal's error per GPa can be many times that."}, "notes": ["The slopes leave out spin–orbit coupling, which can change them.", "The remaining notes are on the crystal's structure and ground state.", "Without spin–orbit coupling, a narrow gap in r²SCAN+rVV10 of a compound of Sb, Te, Hg or Tl can be too wide as well as too narrow.", "With spin–orbit coupling a gap in r²SCAN+rVV10 is usually too narrow, so it needn't be nearer the real one than the gap without."], "caution": "Some of these results are doubtful; see the notes after them.", "structure": {"cell": {"a": 15.668, "b": 4.266, "c": 7.464, "beta": 116.71}, "sites": [["Mg", "2a", 0, 0, 0], ["Sb", "4i", 0.2587, 0, 0.2743], ["Te", "4i", 0.1182, 0, 0.4542], ["Te", "4i", 0.3806, 0, 0.0387]], "relaxed_in": "r²SCAN+rVV10", "starting_structure": "a calculated one from the Alexandria database"}, "values": {"gap_slope_with_pressure_meV_per_GPa": -19.0, "gap_slope_with_log_volume_eV": 0.67, "least_direct_gap_slope_with_log_volume_eV": null, "hydrostatic_bulk_modulus_GPa": 35.1}, "ground_state": {"method": "r²SCAN+rVV10", "program": "dft", "energy_above_hull_meV_per_atom": 52, "band_gap_eV": 0.76, "band_gap_with_spin_orbit_eV": 0.56, "magnetic_order": "none"}, "notes_on_the_results": {"notes": ["With 2% less and more volume (steps of 0.02 in ln V), and the shape and atoms relaxed, the pressure changes by +0.75 and −0.66 GPa, which is a bulk modulus of 35.1 GPa. Each 1% of volume changes a by 0.41%, b by 0.20% and c by 0.33%, and the angles too.", "The r²SCAN+rVV10 gap changes by −12 meV when squeezed and by +15 meV when stretched, so dE/d ln V is 0.67 eV and dE/dP is −19.0 meV per GPa.", "The least direct gap changes by −25 meV when squeezed and by −1 meV when stretched. Those make no single slope. The squeezed side alone gives a dE/d ln V of 1.26 eV and the stretched side −0.03, and neither counts as a result.", "A slope of under 1 eV in the volume is within the method's error, so even its sign is unsure.", "The remaining notes are on the crystal's structure and ground state.", "Another structure of this formula, one from Alexandria in space group R-3m, lies 38 meV per atom below the crystal."]}, "run_times": {"this_property": ["r²SCAN+rVV10 relaxation in a fixed cell, 9 runs (7 atoms, 200 k-points): from 11 s (3 steps) to 27 s (6 steps) on 16 vCPUs (Intel Xeon), summing to 2.7 min.", "r²SCAN+rVV10 single point with band energies, 3 runs (7 atoms): from 18 s (120 k-points, bands at 47 k-points) to 19 s (120 k-points, bands at 37 k-points) on 4 vCPUs (Intel Xeon), summing to 55 s.", "Together these used 47 vCPU-minutes."]}}